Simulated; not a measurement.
{"formula": "Ca2La2Zn3", "space_group": "R-3m", "property": "electric field gradients and quadrupole couplings", "method": {"name": "r²SCAN", "program": "dft", "known_error": "In our tests on 74 crystals, 83 quadrupole couplings of various elements lay typically 10% from the measured ones, and within 25% four times in five, though small ones can be far off."}, "notes": ["The gradients are for atoms at rest. Vzz is the tensor's principal value of largest size. A coupling is the size of eQVzz/h, for the isotope's tabulated quadrupole moment Q (Stone, IAEA, INDC(NDS)-0833, 2021). A site's number counts its element's sites in the structure's order."], "caution": "Some of these results are doubtful; see the notes after them.", "values": {"sites": {"Ca": {"Vzz_1e21_V_per_m2": -2.01, "asymmetry": 0.0, "isotope": "43Ca", "quadrupole_coupling_size_MHz": 1.98, "highest_NQR_line_MHz": 0.424}, "La": {"Vzz_1e21_V_per_m2": 5.61, "asymmetry": 0.0, "Vzz_axis": "along c (towards a neighbouring Zn)", "isotope": "139La", "quadrupole_coupling_size_MHz": 27.9, "highest_NQR_line_MHz": 5.99}, "Zn1": {"Vzz_1e21_V_per_m2": -0.25, "asymmetry": 0.0, "isotope": "67Zn", "quadrupole_coupling_size_MHz": 0.738, "highest_NQR_line_MHz": 0.222}, "Zn2": {"Vzz_1e21_V_per_m2": -1.52, "asymmetry": 0.0, "isotope": "67Zn", "quadrupole_coupling_size_MHz": 4.48, "highest_NQR_line_MHz": 1.34}}}, "structure": {"cell": {"a": 5.244, "c": 25.266}, "sites": [["Ca", "6c", 0, 0, 0.1275], ["La", "6c", 0, 0, 0.3805], ["Zn", "3a", 0, 0, 0], ["Zn", "6c", 0, 0, 0.2538]], "relaxed_in": "r²SCAN", "starting_structure": "a calculated one from the Alexandria database"}, "ground_state": {"method": "r²SCAN", "program": "dft", "energy_above_hull_meV_per_atom": 69, "magnetic_order": "none"}, "notes_on_the_results": {"notes": ["At Ca, Zn1 and Zn2, a coarser mesh of k-points may change the gradient by up to a quarter, or by 0.04 × 10²¹ V/m² where it is small."]}, "run_times": {"this_property": ["r²SCAN single point with electric field gradients (7 atoms, 2,048 k-points): 13 s on 16 vCPUs (AMD EPYC).", "r²SCAN single point with electric field gradients (7 atoms, 864 k-points): 16 s on 4 vCPUs (AMD EPYC).", "Together these used 4.5 vCPU-minutes."]}}